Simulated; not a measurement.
{"formula": "In2ZrF6", "space_group": "C2/m", "property": "effective masses", "method": {"name": "r²SCAN+rVV10 without spin–orbit coupling or phonons, as the bare bands' conductivity masses, averaged over each edge's carriers at 300 K", "program": "The DFT code and BoltzTraP2 26.3.1", "known_error": "In our tests against HSE06 with spin–orbit coupling, r²SCAN's mean masses were 8% off for the electrons of 12 semiconductors and 13% off for the holes of nine, which were mostly too light."}, "notes": ["The layers lie in the ab plane.", "A carrier's mass is the harmonic mean over directions.", "The distance to the next band is the least at one k-point, among the states within 0.1 eV of the edge.", "Spin–orbit coupling on its heavy atoms can change the masses markedly.", "Coordinates of k are in the reciprocal axes of the conventional cell.", "The remaining notes are on the crystal's structure and ground state.", "The gap of a halide in r²SCAN+rVV10 is typically 25 to 35% too narrow, by our tests."], "structure": {"cell": {"a": 6.785, "b": 7.546, "c": 6.791, "beta": 109.5}, "sites": [["In", "4i", 0.3603, 0, 0.6683], ["Zr", "2a", 0, 0, 0], ["F", "4i", 0.3088, 0, 0.0281], ["F", "8j", 0.0492, 0.1864, 0.2216]], "relaxed_in": "r²SCAN+rVV10", "starting_structure": "a calculated one from the Alexandria database"}, "values": {"electron_mass_mₑ": 1.6, "electron_masses_by_direction_mₑ": {"at 8° from a": 0.99, "at 8° from the normal to the ab plane": 1.5, "along b": 4.6}, "electron_mass_within_layers_mₑ": 1.6, "electron_density_of_states_mass_mₑ": 3.9, "effective_density_of_conduction_states_at_300_K_per_cm3": 1.9e+20, "conduction_bottom_at": "near k = (0.01, 0.76, 0.49)", "distance_to_the_next_conduction_band_eV": 0.52, "hole_mass_mₑ": 1.1, "hole_masses_by_direction_mₑ": {"at 6° from c": 0.77, "at 6° from the normal to the bc plane": 1.1, "along b": 1.8}, "hole_mass_within_layers_mₑ": 1.3, "hole_density_of_states_mass_mₑ": 1.1, "effective_density_of_valence_states_at_300_K_per_cm3": 2.8e+19, "valence_top_at": "Γ", "distance_to_the_next_valence_band_eV": 2.4}, "ground_state": {"method": "r²SCAN+rVV10", "program": "dft", "energy_above_hull_meV_per_atom": 68, "magnetic_order": "none"}, "run_times": {"this_property": ["r²SCAN+rVV10 single point with band energies, 5 runs (9 atoms, 63 k-points): from 6 s (bands at 107 k-points) to 12 s (bands at 267 k-points) on 16 vCPUs (AMD EPYC), summing to 45 s.", "r²SCAN+rVV10 single point with band energies (9 atoms, 63 k-points, bands at 1 k-point): 9 s on 4 vCPUs (AMD EPYC).", "BoltzTraP2, band interpolation and Boltzmann transport (9 atoms, 2 bands, 625 irreducible k-points): 6 s on 4 vCPUs (AMD EPYC).", "Together these used 13 vCPU-minutes."]}}